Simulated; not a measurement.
{"material": "Pmmn Cu₃Al(001) on C2/c Pd₅B₂(100)", "family": "joints between two conductors", "design": {"substrate": "Pd5B2", "film": "Cu3Al", "fit": 1}, "method": "One abrupt interface between two stoichiometric slabs in vacuum, at 0 K, with the film strained to the substrate. Indices are on the axes of each space group's standard setting. Each crystal was relaxed beforehand in r²SCAN+rVV10 in VASP. The learned potential PET-MAD ranked its faces and endings, and with D3 chose the arrangement, and but for magnetic metals and some other magnets set the film's thinning and inner displacements and each slab's far face, which DFT holds as they are. r²SCAN+rVV10 in our DFT code (PAW, 480 eV, dipole correction) relaxed up to 6 Å on each side of the interface, and the same atoms of each slab alone, for up to three pairs of endings. The values are those of the pair with the highest work of separation less the cost of its two cuts, which is the potential's less what the bare slabs gain in DFT.", "check_against_measurements": {"summary": "The works were compared with published values for 30 pairs. The 6 pairs of solid elements, whose values rest on estimated surface energies, were 0.27 J/m² off (root mean square), but the 24 of a metal on a carbide, nitride or boride, mostly measured as liquid drops and then raised by 28% (the median by which the solid metals' calculated surface energies exceed their liquids' measured surface tensions), were 1.3 J/m² too high on average, and their differences hardly beat predicting none (1.15 against 1.26 J/m²). The work functions of 41 faces, nearly all of elements, were 0.31 eV off, and 0.11 eV too low on average. Works between other compounds, and the distance, are unchecked. About a fifth of the library was added after this comparison: most of its magnets, ordered alloys and semimetals, every crystal of over 24 atoms, and those with Pr, Nd or a noble gas.", "properties": {"work of separation": {"bar": "missed, with an error in a change of 1.18 J/m², against a bar of 0.45 and 1.44 for predicting no change", "least_change_taken_as_resolved": "1.45 J/m²"}, "contact potential": {"bar": "missed, with an error in a change of 0.41 eV, against a bar of 0.30 and 0.82 for predicting no change", "least_change_taken_as_resolved": "0.45 eV"}}}, "warnings": ["Nothing tests how far the two crystals would react in time, or whether this interface could be grown. Other faces, endings or oxygen contents can give very different values."], "caution": "Some of these results are doubtful; see the notes after them.", "substrate": {"formula": "Pd5B2", "space_group": "C2/c", "lattice_lengths_A": [12.818, 4.963, 5.477], "face": "(100)", "cells_in_the_ending": 1, "outer_planes_before_relaxing": "Pd₂, Pd₂B₂ at 1.3 Å, Pd₂ at 2.7 Å", "on_the_relaxed_bare_face": "each element's outermost atom lies at a depth of 0.0 Å for Pd and 1.5 Å for B", "bare_work_function_eV": 4.91}, "film": {"formula": "Cu3Al", "space_group": "Pmmn", "lattice_lengths_A": [4.175, 5.096, 4.498], "face": "(001)", "cells_in_the_ending": 1, "outer_planes_before_relaxing": "CuAl, Cu₂ at 0.8 Å, Cu₂ at 2.2 Å", "on_the_relaxed_bare_face": "each element's outermost atom lies at a depth of 0.0 Å for Al and 0.0 Å for Cu", "note": "The lattice lengths are the unstrained crystal's, and the bare levels the strained film's.", "bare_work_function_eV": 4.44}, "fit": "4 cells of Cu₃Al(001) on 3 of Pd₅B₂(100), with [010] along [010], in 81.5 Å² and 180 atoms; the film is strained by −1.6% and −2.6% in the plane and +1.9% along its normal", "values": {"work_of_separation_J_per_m2": 3.16, "shortest_distance_across_A": 2.39, "contact_potential_eV": -0.46}, "standard_errors": {}, "definitions": {"work_of_separation_J_per_m2": "The energy to part the interface into two relaxed slabs, with the film still strained.", "shortest_distance_across_A": "The shortest distance between an atom of the substrate and one of the film.", "contact_potential_eV": "The film's work function less the substrate's, on the bare faces that join."}, "search": ["the learned potential PET-MAD, with D3's dispersion, relaxed 48 placings of 6 pairs of endings, and has a work of separation of 3.61 J/m² for this one", "Pd₅B₂ ends, before relaxing and in one cell of its face, in Pd₂, Pd₂B₂ at 1.3 Å, Pd₂ at 2.7 Å", "Cu₃Al ends, before relaxing and in one cell of its face, in CuAl, Cu₂ at 0.8 Å, Cu₂ at 2.2 Å"], "other_endings": ["in the same DFT with Pd₅B₂ ending in Pd₂, Pd₂B₂ at 1.4 Å, Pd₂ at 2.7 Å, which ranks 0.13 J/m² behind: contact potential +0.22 eV and work of separation 3.08 J/m², with a bare work function of 4.23 eV for Pd₅B₂ and Cu–B nearest across (its joined cell's furthest atom, of Al, moved 2.25 Å; less sure, for a rearranged joined cell and the start of a reaction or of mixing)", "in the same DFT with Cu₃Al ending in Cu₂, CuAl at 0.8 Å, CuAl at 2.3 Å, which ranks 0.19 J/m² behind: contact potential −0.18 eV and work of separation 2.97 J/m², with a bare work function of 4.73 eV for Cu₃Al and Cu–Pd nearest across (its joined cell's furthest atom, of Pd, moved 1.41 Å; less sure, for a rearranged joined cell and a rearranged bare slab)"], "bonding": "shortest distance across 2.39 Å (Al–Pd, the film's atom first); contacts within 1.17 times their covalent radii and 0.7 Å of both atoms' shortest: Al–Pd 14.7 per nm² at 2.39–2.77 Å, Cu–Pd 25.8 per nm² at 2.47–3.15 Å", "structure": {"cell_A": [[4.963, 0.0, 0.0], [0.0, 16.431, 0.0], [0.0, 0.0, 38.4]], "symbols": "Pd Pd B B Pd Pd Pd Pd B B Pd Pd Pd Pd Pd Pd B B Pd Pd Pd Pd B B Pd Pd Pd Pd Pd Pd B B Pd Pd Pd Pd B B Pd Pd Pd Pd Pd Pd B B Pd Pd Pd Pd B B Pd Pd Pd Pd Pd Pd B B Pd Pd Pd Pd B B Pd Pd Pd Pd Pd Pd B B Pd Pd Pd Pd B B Pd Pd Pd Pd Al Cu Cu Cu Cu Cu Cu Al Al Cu Cu Cu Cu Cu Cu Al Al Cu Cu Cu Cu Cu Cu Al Al Cu Cu Cu Cu Cu Cu Al Al Cu Cu Cu Cu Cu Cu Al Al Cu Cu Cu Cu Cu Cu Al Al Cu Cu Cu Cu Cu Cu Al Al Cu Cu Cu Cu Cu Cu Al Al Cu Cu Cu Cu Cu Cu Al Al Cu Cu Cu Cu Cu Cu Al Al Cu Cu Cu Cu Cu Cu Al Al Cu Cu Cu Cu Cu Cu Al", "substrate_atoms": 84, "positions_from_the_learned_potential_A": [[3.02, 1.75, 6.76], [1.93, 4.48, 6.76], [3.75, 3.63, 7.22], [1.2, 0.89, 7.22], [4.55, 5.33, 8.05], [0.41, 2.59, 8.04], [2.89, 3.37, 9.2], [2.07, 0.63, 9.2], [3.49, 4.94, 10.49], [1.47, 2.2, 10.49], [4.49, 1.37, 10.6], [0.47, 4.11, 10.6], [2.13, 0.57, 11.87], [2.83, 3.31, 11.87], [0.38, 2.54, 12.94], [4.56, 5.31, 12.9], [1.45, 4.37, 13.27], [3.49, 1.61, 13.34], [2.33, 0.21, 14.65], [2.52, 2.95, 14.62], [0.09, 4.21, 15.3], [4.78, 1.47, 15.43], [1.17, 0.2, 16.43], [3.59, 3.04, 16.37], [2.49, 1.56, 17.39], [2.48, 4.3, 17.67], [4.94, 0.15, 18.11], [0.1, 2.98, 17.79], [3.02, 7.22, 6.76], [1.93, 9.96, 6.76], [3.75, 9.1, 7.22], [1.2, 6.37, 7.22], [4.55, 10.8, 8.05], [0.41, 8.07, 8.04], [2.89, 8.85, 9.2], [2.07, 6.11, 9.2], [3.49, 10.42, 10.49], [1.47, 7.68, 10.49], [4.49, 6.84, 10.6], [0.47, 9.58, 10.6], [2.13, 6.05, 11.87], [2.83, 8.79, 11.87], [0.43, 8.03, 12.94], [4.58, 10.76, 12.93], [1.47, 9.83, 13.34], [3.52, 7.12, 13.31], [2.42, 5.68, 14.61], [2.63, 8.43, 14.66], [0.18, 9.69, 15.41], [4.92, 6.97, 15.4], [1.34, 5.59, 16.35], [3.8, 8.42, 16.44], [2.46, 7.03, 17.37], [2.48, 9.79, 17.37], [4.87, 5.57, 17.78], [0.07, 8.36, 18.11], [3.02, 12.7, 6.76], [1.93, 15.44, 6.76], [3.75, 14.58, 7.22], [1.2, 11.84, 7.22], [4.55, 16.28, 8.05], [0.41, 13.54, 8.04], [2.89, 14.32, 9.2], [2.07, 11.58, 9.2], [3.49, 15.89, 10.49], [1.47, 13.15, 10.49], [4.49, 12.32, 10.6], [0.47, 15.06, 10.6], [2.13, 11.53, 11.87], [2.83, 14.26, 11.87], [0.4, 13.52, 12.9], [4.54, 16.24, 12.94], [1.44, 15.34, 13.3], [3.5, 12.59, 13.27], [2.43, 11.17, 14.62], [2.53, 13.9, 14.61], [0.04, 15.18, 15.41], [4.86, 12.44, 15.3], [1.35, 11.29, 16.36], [3.61, 13.84, 16.36], [2.52, 12.51, 17.66], [2.51, 15.27, 17.39], [4.88, 11.14, 17.78], [0.12, 13.73, 17.78], [3.66, 0.15, 31.64], [1.18, 0.15, 31.6], [4.91, 14.52, 30.92], [2.42, 14.52, 30.91], [4.9, 0.15, 29.41], [2.41, 0.15, 29.41], [3.66, 14.52, 28.65], [1.17, 14.52, 28.62], [3.65, 0.15, 27.17], [1.17, 0.15, 27.17], [4.89, 14.52, 26.38], [2.41, 14.53, 26.38], [4.89, 0.15, 24.95], [2.41, 0.15, 24.95], [3.65, 14.51, 24.15], [1.17, 14.52, 24.14], [3.69, 0.15, 22.73], [1.21, 0.15, 22.72], [4.91, 14.48, 21.9], [2.43, 14.52, 21.88], [4.96, 0.14, 20.62], [2.52, 0.14, 20.45], [3.68, 14.57, 19.68], [1.25, 14.65, 19.65], [3.66, 4.26, 31.64], [1.18, 4.25, 31.6], [4.91, 2.2, 30.92], [2.42, 2.2, 30.91], [4.9, 4.25, 29.41], [2.41, 4.25, 29.41], [3.66, 2.2, 28.65], [1.17, 2.2, 28.62], [3.65, 4.26, 27.17], [1.17, 4.26, 27.17], [4.89, 2.2, 26.38], [2.41, 2.2, 26.38], [4.89, 4.26, 24.95], [2.41, 4.25, 24.95], [3.65, 2.21, 24.15], [1.17, 2.21, 24.14], [3.66, 4.25, 22.66], [1.18, 4.25, 22.66], [4.91, 2.24, 21.9], [2.43, 2.2, 21.89], [4.92, 4.25, 20.29], [2.44, 4.25, 20.38], [3.68, 2.15, 19.7], [1.25, 2.08, 19.67], [3.66, 8.36, 31.64], [1.18, 8.36, 31.6], [4.91, 6.31, 30.92], [2.42, 6.31, 30.91], [4.9, 8.36, 29.41], [2.41, 8.36, 29.41], [3.66, 6.31, 28.65], [1.17, 6.31, 28.62], [3.65, 8.36, 27.17], [1.17, 8.36, 27.17], [4.89, 6.31, 26.38], [2.41, 6.31, 26.38], [4.89, 8.36, 24.95], [2.41, 8.36, 24.95], [3.64, 6.3, 24.15], [1.17, 6.3, 24.15], [3.64, 8.36, 22.72], [1.16, 8.36, 22.73], [4.89, 6.27, 21.9], [2.4, 6.3, 21.89], [4.87, 8.36, 20.61], [2.39, 8.36, 20.45], [3.61, 6.38, 19.73], [1.18, 6.38, 19.62], [3.66, 12.47, 31.64], [1.18, 12.47, 31.6], [4.91, 10.42, 30.92], [2.42, 10.42, 30.91], [4.9, 12.47, 29.41], [2.41, 12.47, 29.41], [3.66, 10.42, 28.65], [1.17, 10.42, 28.62], [3.65, 12.47, 27.17], [1.17, 12.47, 27.17], [4.89, 10.42, 26.38], [2.41, 10.42, 26.38], [4.89, 12.47, 24.95], [2.41, 12.47, 24.95], [3.65, 10.43, 24.15], [1.17, 10.43, 24.15], [3.66, 12.47, 22.65], [1.18, 12.47, 22.65], [4.89, 10.45, 21.9], [2.4, 10.42, 21.9], [4.92, 12.47, 20.29], [2.44, 12.47, 20.37], [3.61, 10.34, 19.74], [1.18, 10.33, 19.63]], "relaxed_positions_A": [[3.02, 1.75, 6.76], [1.93, 4.48, 6.76], [3.75, 3.63, 7.22], [1.2, 0.89, 7.22], [4.55, 5.33, 8.05], [0.41, 2.59, 8.04], [2.89, 3.37, 9.2], [2.07, 0.63, 9.2], [3.49, 4.94, 10.49], [1.47, 2.2, 10.49], [4.49, 1.37, 10.6], [0.47, 4.11, 10.6], [2.13, 0.57, 11.87], [2.83, 3.31, 11.87], [0.36, 2.54, 12.93], [4.58, 5.31, 12.89], [1.45, 4.37, 13.25], [3.49, 1.61, 13.35], [2.31, 0.21, 14.65], [2.5, 2.94, 14.63], [0.08, 4.22, 15.3], [4.76, 1.48, 15.44], [1.17, 0.21, 16.43], [3.59, 3.05, 16.36], [2.49, 1.56, 17.4], [2.47, 4.3, 17.67], [4.96, 0.16, 18.14], [0.07, 2.99, 17.81], [3.02, 7.22, 6.76], [1.93, 9.96, 6.76], [3.75, 9.1, 7.22], [1.2, 6.37, 7.22], [4.55, 10.8, 8.05], [0.41, 8.07, 8.04], [2.89, 8.85, 9.2], [2.07, 6.11, 9.2], [3.49, 10.42, 10.49], [1.47, 7.68, 10.49], [4.49, 6.84, 10.6], [0.47, 9.58, 10.6], [2.13, 6.05, 11.87], [2.83, 8.79, 11.87], [0.41, 8.03, 12.94], [4.59, 10.76, 12.93], [1.47, 9.82, 13.35], [3.53, 7.11, 13.3], [2.43, 5.66, 14.61], [2.64, 8.42, 14.66], [0.19, 9.69, 15.43], [4.92, 6.97, 15.41], [1.33, 5.57, 16.35], [3.8, 8.42, 16.44], [2.45, 7.04, 17.37], [2.46, 9.78, 17.38], [4.86, 5.59, 17.78], [0.05, 8.37, 18.14], [3.02, 12.7, 6.76], [1.93, 15.44, 6.76], [3.75, 14.58, 7.22], [1.2, 11.84, 7.22], [4.55, 16.28, 8.05], [0.41, 13.54, 8.04], [2.89, 14.32, 9.2], [2.07, 11.58, 9.2], [3.49, 15.89, 10.49], [1.47, 13.15, 10.49], [4.49, 12.32, 10.6], [0.47, 15.06, 10.6], [2.13, 11.53, 11.87], [2.83, 14.26, 11.87], [0.38, 13.52, 12.89], [4.55, 16.24, 12.95], [1.44, 15.33, 13.28], [3.5, 12.58, 13.27], [2.44, 11.16, 14.63], [2.51, 13.88, 14.62], [0.03, 15.19, 15.43], [4.85, 12.44, 15.3], [1.34, 11.28, 16.36], [3.61, 13.83, 16.35], [2.5, 12.51, 17.65], [2.51, 15.27, 17.39], [4.88, 11.15, 17.8], [0.1, 13.74, 17.79], [3.66, 0.15, 31.72], [1.18, 0.14, 31.68], [4.91, 14.52, 31.0], [2.42, 14.52, 31.0], [4.9, 0.14, 29.49], [2.42, 0.14, 29.49], [3.66, 14.52, 28.73], [1.18, 14.52, 28.71], [3.65, 0.15, 27.25], [1.17, 0.15, 27.25], [4.9, 14.52, 26.46], [2.42, 14.52, 26.46], [4.9, 0.15, 25.03], [2.41, 0.14, 25.03], [3.66, 14.51, 24.22], [1.18, 14.51, 24.2], [3.69, 0.14, 22.82], [1.23, 0.14, 22.78], [4.91, 14.48, 21.93], [2.44, 14.52, 21.92], [4.98, 0.14, 20.67], [2.54, 0.15, 20.5], [3.7, 14.59, 19.7], [1.27, 14.66, 19.66], [3.66, 4.25, 31.72], [1.18, 4.25, 31.68], [4.91, 2.2, 31.0], [2.42, 2.2, 31.0], [4.9, 4.25, 29.49], [2.42, 4.25, 29.49], [3.66, 2.2, 28.73], [1.18, 2.2, 28.71], [3.65, 4.25, 27.25], [1.17, 4.25, 27.25], [4.9, 2.2, 26.46], [2.42, 2.2, 26.46], [4.9, 4.25, 25.03], [2.41, 4.25, 25.03], [3.66, 2.21, 24.22], [1.18, 2.21, 24.21], [3.66, 4.25, 22.73], [1.18, 4.25, 22.7], [4.91, 2.24, 21.94], [2.44, 2.2, 21.92], [4.93, 4.25, 20.32], [2.45, 4.25, 20.4], [3.7, 2.14, 19.73], [1.27, 2.07, 19.67], [3.66, 8.36, 31.72], [1.18, 8.36, 31.68], [4.91, 6.31, 31.0], [2.42, 6.31, 31.0], [4.9, 8.36, 29.49], [2.42, 8.36, 29.49], [3.66, 6.31, 28.73], [1.18, 6.31, 28.71], [3.65, 8.36, 27.25], [1.17, 8.36, 27.25], [4.9, 6.31, 26.46], [2.42, 6.31, 26.46], [4.9, 8.36, 25.03], [2.41, 8.36, 25.03], [3.65, 6.3, 24.21], [1.17, 6.3, 24.21], [3.64, 8.36, 22.8], [1.17, 8.36, 22.79], [4.89, 6.27, 21.93], [2.4, 6.3, 21.93], [4.88, 8.36, 20.66], [2.38, 8.36, 20.5], [3.61, 6.4, 19.76], [1.19, 6.39, 19.63], [3.66, 12.47, 31.72], [1.18, 12.47, 31.68], [4.91, 10.41, 31.0], [2.42, 10.41, 31.0], [4.9, 12.47, 29.49], [2.42, 12.47, 29.49], [3.66, 10.41, 28.73], [1.18, 10.41, 28.71], [3.65, 12.47, 27.25], [1.17, 12.47, 27.25], [4.9, 10.41, 26.46], [2.42, 10.42, 26.46], [4.9, 12.47, 25.03], [2.41, 12.47, 25.03], [3.65, 10.43, 24.21], [1.17, 10.43, 24.21], [3.66, 12.47, 22.73], [1.18, 12.47, 22.69], [4.89, 10.45, 21.93], [2.4, 10.42, 21.93], [4.94, 12.47, 20.32], [2.46, 12.47, 20.39], [3.62, 10.32, 19.76], [1.19, 10.33, 19.65]], "largest_force_eV_per_A": 0.018}, "notes_on_the_results": {"warnings": ["The joined cell has rearranged, moving an atom of Pd in Pd₅B₂ by 1.4 Å, and another search could end elsewhere.", "Alone, the slab of Pd₅B₂ has rearranged, moving an atom of Pd by 1.2 Å, much as in the joined cell. Its bare levels are that slab's, and the work is measured against it."]}, "run_times": ["structure search with the learned potential PET-MAD and D3 (180 atoms): 482 s on 16 vCPUs (AMD EPYC).", "r²SCAN+rVV10 relaxation of a slab in our DFT code, 7 runs (84 to 180 atoms): 115 to 3,199 s each on 16 vCPUs (AMD EPYC, Intel Xeon).", "r²SCAN+rVV10 single point of a slab in our DFT code, 7 runs (84 to 180 atoms): 88 to 790 s each on 16 vCPUs (AMD EPYC)."]}